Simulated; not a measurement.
{"formula": "Ca4P2Te", "space_group": "Fd-3m", "property": "refractive index and optical absorption", "method": {"name": "r²SCAN+rVV10 by independent particles, moved to HSE06's gap, without excitons, local fields, phonons or spin–orbit coupling", "program": "dft", "known_error": "In our tests on 54 crystals with direct gaps over 1.2 eV, it missed the refractive index measured below the gap by 3% on average, while Abbe numbers were about a quarter too high, and absorption near the edge was often only half the measured."}, "notes": ["If p, d or f levels of Te form a band edge, spin–orbit coupling mixes them, which can brighten a weak or forbidden transition, though not one that parity forbids.", "The onsets share the error of HSE06's gap. In our tests on 150 semiconductors to which it gave 1 to 4 eV, HSE06 missed the measured gap by 0.3 eV on average, and was up to about 1 eV too narrow in ionic ones.", "The remaining notes are on the crystal's structure and ground state.", "The gap in r²SCAN+rVV10 is typically 20 to 30% too narrow, by our tests."], "caution": "Some of these results are doubtful; see the notes after them.", "structure": {"origin_choice": 2, "cell": {"a": 12.287}, "sites": [["Ca", "32e", 0.2312, 0.2312, 0.2312], ["P", "16c", 0, 0, 0], ["Te", "8b", 0.375, 0.375, 0.375]], "relaxed_in": "r²SCAN+rVV10", "starting_structure": "a calculated one from the Alexandria database"}, "values": {"refractive_index_at_long_wavelengths": 2.29, "electronic_permittivity": 5.23, "refractive_index_at_589_nm": 2.5, "abbe_number": null, "onset_of_direct_absorption_at_1_per_μm_eV": 2.91, "onset_above_band_gap_eV": 0.63, "onset_of_direct_absorption_at_10_per_μm_eV": 3.16, "direct_absorption_at_589_nm_per_μm": 0, "efficiency_of_an_ideal_solar_cell_0.5_μm_thick_by_direct_absorption_percent": 6.1}, "ground_state": {"method": "r²SCAN+rVV10", "program": "dft", "energy_above_hull_meV_per_atom": 77, "magnetic_order": "none"}, "notes_on_the_results": {"notes": ["Every transition is moved up by 0.43 eV, which makes the least direct gap 2.28 eV, as in HSE06. That is also its band gap, to within 0.02 eV.", "The transition across r²SCAN+rVV10's least direct gap, at Γ, is forbidden or nearly so: its Kane energy 2|p|²/m is under 0.01 eV. The first transition at that point whose mean Kane energy is 1 eV or more lies 0.69 eV higher.", "Direct absorption that is under 1 per μm, but can still matter in a thick piece, begins at the least direct gap of 2.28 eV.", "Up to 9 eV, the mean ε₂, smoothed by 0.1 eV, has a peak of 8.5 at 5.4 eV.", "The index rises by 0.2197 from 656 to 486 nm, for an Abbe number of 6.8, which doesn't count, since the crystal absorbs at or near those wavelengths.", "Sunlight (AM1.5G) offers 9.4 mA/cm² above the band gap of 2.27 eV, of which a film 500 nm thick on a mirror, with no reflection at its front, absorbs 3.4. With only the radiative loss of a perfect absorber with that gap, a film's efficiency would be 6.1%.", "The remaining notes are on the crystal's structure and ground state.", "The crystal's relaxation began in space group I4_1/amd with 14 atoms in the primitive cell, and ended within 0.03 Å of the higher symmetry of space group Fd-3m.", "The crystal lies 77 meV per atom above another structure of this formula, one built by analogy with a form of Ca₄Sb₂Te, in space group I-42d."]}, "run_times": {"this_property": ["HSE06 single point with band energies (14 atoms, 3×3×3 k-mesh, bands at 4 k-points): 23 s on 16 vCPUs (AMD EPYC).", "r²SCAN+rVV10 single point with independent-particle optics (14 atoms, 75 k-points, 186 bands, k·p interpolation between the k-points): 74 s on 4 vCPUs (AMD EPYC).", "r²SCAN+rVV10 single point with independent-particle optics (14 atoms, 75 k-points, 1 k-point for the optics, 68 empty bands): 38 s on 4 vCPUs (AMD EPYC).", "Together these used 14 vCPU-minutes."]}}